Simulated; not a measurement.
{"material": "amorphous B₇₈H₁₂Si₁₀ at 1.685 g/cm³", "family": "covalent amorphous films", "design": {"base": "B", "second": "Si", "second_percent": 10, "third": "H", "third_percent": 12, "fourth": null, "fourth_percent": 0, "packing": 73}, "nominal_atomic_percent": {"B": 78.0, "H": 12.0, "Si": 10.0}, "method": "One cell of this glass, which learned potentials quenched from the melt and DFT then relaxed. One cell's values scatter about the glass's. Springs hindered gas molecules from forming while it was hot, and where there is Si they also hinder any O from bonding to C or H. The density is an input. So fast a quench leaves far more dangling bonds than a real film has, and the composition may really crystallise or unmix. VASP then calculated the cells in r²SCAN+rVV10 at one k-point, without spin. A cell counts as relaxed if no force is over 0.15 eV/Å. A learned potential proposes how the ions follow a strain or a field, and directions in which it slides are pinned. That can leave one cell's modulus a fifth too high. The moduli are Voigt's averages, an upper bound. Neighbours are counted within 0.4 Å of the sum of their covalent radii but not across four-membered rings, and their means are over the atoms other than hydrogen. The mean bond length averages each kind of bond's median, and leaves out bonds to hydrogen. The formation energy is from the elements' crystals and molecules, whose runs had their own cutoff and k-meshes, with no correction. The electrons' responses are plain r²SCAN's. The spectrum is of independent electrons on a finer mesh, with the empty bands raised by HSE06's shift. The index is at 633 nm, from ε∞ in a finite field, with that spectrum's dispersion. A defect's absorption can pull a cell's index below √ε∞.", "check_against_measurements": {"summary": "Against measurements on deposited films, at their measured densities, this method's mean error, and its root-mean-square error in a change, were: Young's modulus 15% high and 31% (9 cases, and 4 with no value); index 31% high and 76% (10 cases, and 7 with no value); dielectric constant κ 4% low and 23% (13 cases, and 1 with no value). Over amorphous materials of all sorts, they were 1% high and 2% for 50 bond lengths, and 1% high and 13% for 53 coordination numbers. The index did no better than predicting no change. No formation energy or thermal conductivity was compared.", "properties": {"Young's modulus": {"bar": "missed, with an error in a change of 31%, against a bar of 22% and 143% for predicting no change", "least_change_taken_as_resolved": "37%"}, "dielectric constant κ": {"bar": "missed, with an error in a change of 23%, against a bar of 15% and 40% for predicting no change", "least_change_taken_as_resolved": "27%"}, "mean bond length": {"bar": "missed, with an error in a change of 2.7% among films, against a bar of 2% and 22% for predicting no change", "least_change_taken_as_resolved": "4%"}, "mean coordination number": {"bar": "missed, with an error in a change of 13% (15% among films), against a bar of 10% and 69% for predicting no change", "least_change_taken_as_resolved": "17%"}}, "failed": {"refractive index": "an error in a change of 76%, against a bar of 3.5% and 18% for predicting no change"}}, "atoms_in_the_cell": {"B": 85, "H": 13, "Si": 11}, "density_g_per_cm3": 1.685, "youngs_modulus_gpa": 109.973, "mean_coordination": 5.365, "mean_bond_length_angstrom": 1.826, "formation_energy_ev_per_atom": 0.259, "pressure_gpa": -3.231, "bulk_modulus_gpa": 50.74, "shear_modulus_gpa": 48.286, "failures": [], "structure_from_the_learned_potential": {"cubic_cell_side_angstrom": 10.694, "positions_angstrom": {"B": [[4.206, 0.866, 0.096], [8.692, 8.502, 0.529], [5.436, 10.145, 4.451], [3.344, 6.132, 8.722], [5.964, 6.898, 4.552], [0.46, 1.021, 7.705], [0.496, 1.674, 3.056], [4.458, 4.662, 3.75], [7.831, 10.191, 0.649], [8.226, 7.723, 9.646], [5.809, 10.452, 6.171], [0.903, 10.347, 5.09], [7.078, 10.055, 3.647], [9.626, 0.45, 8.507], [6.558, 1.414, 6.273], [0.96, 7.395, 7.871], [8.772, 8.509, 8.21], [0.78, 7.435, 9.633], [10.327, 8.226, 3.51], [8.125, 10.118, 7.929], [1.787, 8.977, 5.639], [3.827, 1.781, 5.728], [3.051, 9.04, 8.874], [6.368, 8.001, 5.653], [2.229, 9.541, 4.009], [1.266, 8.917, 8.765], [9.95, 9.844, 4.253], [3.722, 10.485, 9.264], [0.654, 10.671, 3.426], [1.176, 1.166, 9.286], [1.528, 5.964, 8.696], [4.296, 1.466, 9.2], [8.414, 10.41, 4.777], [2.291, 6.581, 10.143], [3.716, 7.587, 9.717], [5.051, 7.353, 3.062], [6.947, 5.183, 2.435], [5.692, 6.287, 1.737], [2.972, 9.911, 2.296], [7.049, 8.75, 10.447], [10.407, 0.431, 10.21], [5.233, 1.098, 5.057], [2.328, 2.122, 5.312], [7.83, 1.019, 3.712], [2.978, 0.804, 1.345], [4.156, 5.898, 2.57], [1.254, 8.871, 2.667], [0.404, 10.369, 8.806], [6.044, 0.775, 3.45], [2.295, 8.459, 7.278], [2.366, 8.637, 1.32], [9.091, 0.857, 0.586], [8.159, 1.366, 5.494], [8.027, 0.763, 8.862], [9.126, 1.696, 9.733], [3.812, 7.729, 7.958], [5.282, 4.565, 2.163], [1.145, 1.046, 6.186], [5.535, 5.258, 4.996], [4.079, 9.457, 3.626], [0.035, 8.671, 5.218], [1.825, 2.558, 3.609], [6.873, 10.362, 9.598], [7.58, 10.641, 6.384], [1.917, 1.858, 2.076], [1.331, 7.92, 4.266], [6.68, 1.99, 4.591], [2.181, 8.362, 10.288], [4.202, 8.69, 2.007], [6.854, 6.872, 2.988], [6.96, 9.455, 5.244], [7.153, 8.784, 8.679], [7.605, 1.153, 10.439], [6.133, 4.268, 3.699], [5.296, 0.193, 9.685], [6.89, 10.278, 2.049], [0.757, 1.646, 4.714], [9.904, 7.982, 10.076], [7.096, 5.613, 4.199], [10.39, 9.652, 2.464], [9.719, 9.95, 0.857], [2.559, 3.67, 4.559], [2.812, 1.12, 9.864], [2.464, 6.699, 7.284], [4.294, 6.319, 4.309]], "H": [[8.132, 5.453, 4.776], [2.087, 4.752, 4.928], [9.364, 2.861, 9.685], [5.001, 3.721, 1.375], [0.989, 4.902, 8.613], [8.109, 6.53, 9.673], [10.094, 3.526, 6.499], [7.882, 4.736, 1.833], [5.467, 4.863, 6.117], [3.737, 3.643, 3.986], [6.705, 3.194, 4.113], [4.06, 5.175, 8.754], [6.841, 1.956, 0.167]], "Si": [[5.59, 8.521, 7.368], [2.786, 6.679, 1.341], [5.342, 7.77, 0.354], [9.361, 1.382, 2.438], [1.284, 2.141, 0.234], [4.947, 1.894, 7.391], [10.056, 7.918, 6.911], [2.562, 6.622, 5.267], [8.616, 7.777, 2.446], [9.956, 2.085, 6.19], [4.94, 0.005, 1.768]]}}, "structure_relaxed_by_dft": {"cubic_cell_side_angstrom": 10.694, "positions_angstrom": {"B": [[4.212, 0.752, 0.084], [8.616, 8.44, 0.48], [5.418, 10.162, 4.444], [3.299, 6.148, 8.696], [5.907, 6.95, 4.544], [0.454, 1.03, 7.74], [0.469, 1.73, 2.995], [4.447, 4.635, 3.779], [7.857, 10.071, 0.618], [8.261, 7.666, 9.574], [5.844, 10.304, 6.195], [0.848, 10.344, 5.02], [7.018, 10.228, 3.581], [9.642, 0.418, 8.484], [6.553, 1.394, 6.363], [0.94, 7.444, 7.866], [8.743, 8.526, 8.139], [0.784, 7.486, 9.628], [10.311, 8.224, 3.444], [8.162, 10.098, 7.885], [1.792, 8.996, 5.577], [3.788, 1.937, 5.896], [3.062, 9.081, 8.834], [6.397, 8.071, 5.612], [2.222, 9.546, 3.957], [1.291, 8.945, 8.758], [9.923, 9.849, 4.153], [3.699, 10.536, 9.286], [0.617, 0.002, 3.335], [1.151, 1.165, 9.408], [1.491, 6.005, 8.675], [4.348, 1.535, 9.234], [8.41, 10.484, 4.7], [2.272, 6.605, 10.129], [3.708, 7.601, 9.678], [5.021, 7.329, 3.047], [6.937, 5.179, 2.459], [5.669, 6.25, 1.727], [3.014, 9.921, 2.277], [7.019, 8.663, 10.369], [10.382, 0.428, 10.216], [5.167, 1.06, 5.246], [2.369, 1.933, 5.221], [7.756, 1.155, 3.735], [2.982, 0.753, 1.345], [4.127, 5.853, 2.578], [1.274, 8.869, 2.613], [0.439, 10.386, 8.877], [5.89, 0.94, 3.582], [2.269, 8.497, 7.261], [2.392, 8.662, 1.278], [9.092, 0.762, 0.632], [8.161, 1.394, 5.518], [8.024, 0.694, 8.891], [9.096, 1.633, 9.812], [3.803, 7.738, 7.926], [5.288, 4.528, 2.193], [1.102, 0.986, 6.165], [5.505, 5.301, 5.032], [4.123, 9.414, 3.54], [0.003, 8.657, 5.135], [1.836, 2.571, 3.628], [6.863, 10.313, 9.552], [7.607, 10.64, 6.361], [1.94, 1.875, 2.074], [1.327, 7.917, 4.198], [6.615, 2.037, 4.722], [2.195, 8.39, 10.257], [4.159, 8.588, 1.945], [6.799, 6.888, 2.979], [7.028, 9.486, 5.142], [7.121, 8.743, 8.649], [7.595, 1.015, 10.49], [6.135, 4.277, 3.761], [5.304, 0.203, 9.565], [6.884, 10.061, 1.939], [0.799, 1.549, 4.657], [9.937, 8.075, 10.106], [7.073, 5.664, 4.218], [10.417, 9.607, 2.37], [9.746, 9.791, 0.765], [2.699, 3.642, 4.517], [2.834, 1.145, 9.908], [2.429, 6.728, 7.264], [4.263, 6.316, 4.314]], "H": [[8.112, 5.556, 4.8], [2.443, 4.486, 5.335], [9.288, 2.802, 9.718], [5.027, 3.659, 1.421], [0.932, 4.955, 8.583], [8.137, 6.474, 9.553], [10.182, 3.538, 6.548], [7.89, 4.76, 1.864], [5.461, 4.907, 6.16], [3.893, 3.501, 3.997], [6.679, 3.312, 4.455], [4.001, 5.18, 8.723], [6.804, 1.785, 0.232]], "Si": [[5.574, 8.515, 7.343], [2.784, 6.666, 1.34], [5.291, 7.757, 0.34], [9.292, 1.502, 2.453], [1.491, 2.392, 0.178], [5.028, 2.117, 7.5], [10.078, 7.961, 6.863], [2.552, 6.719, 5.252], [8.585, 7.743, 2.414], [9.975, 2.083, 6.319], [5.05, 0.198, 1.884]]}}, "run_times": ["melt and quenches on learned NEPs in LAMMPS, and an anneal on PET-MAD-S 1.6, 6 runs (109 atoms): 3,513 to 7,608 s each on 4 vCPUs (AMD EPYC, Intel Xeon).", "r²SCAN+rVV10 relaxation in VASP, 6 runs (109 atoms): 470 to 1,469 s each on 16 vCPUs (AMD EPYC, Intel Xeon).", "r²SCAN response to a field in VASP, 3 runs (109 atoms): 442 to 1,931 s each on 16 vCPUs (AMD EPYC, Intel Xeon).", "a step, with no result, 3 runs: 5,038 to 6,775 s each on 16 vCPUs (AMD EPYC).", "r²SCAN+rVV10 force constants in VASP, with no result, 2 runs: 291 to 373 s each on 16 vCPUs (AMD EPYC, Intel Xeon).", "r²SCAN+rVV10 elastic constants in VASP, 5 runs (109 atoms): 571 to 3,328 s each on 16 vCPUs (AMD EPYC, Intel Xeon).", "HSE06 levels in VASP, 4 runs (109 atoms): 58 to 74 s each on 16 vCPUs (AMD EPYC, Intel Xeon).", "r²SCAN optical spectrum in VASP, 4 runs (109 atoms): 151 to 259 s each on 16 vCPUs (AMD EPYC, Intel Xeon).", "r²SCAN+rVV10 force constants in VASP (109 atoms): 654 s on 16 vCPUs (AMD EPYC).", "r²SCAN response to a field in VASP, with no result: 130 s on 16 vCPUs (AMD EPYC).", "r²SCAN+rVV10 elastic constants in VASP, with no result: 446 s on 16 vCPUs (AMD EPYC)."]}